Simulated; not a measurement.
{"formula": "Sc2MgBi", "space_group": "P4/mmm", "property": "a calculation that gave no result", "of": {"calculation": "magnetocrystalline anisotropy", "settings": {"functional": "r2SCAN", "self-consistent": false}}, "method": {"name": "magnetocrystalline anisotropy, for the crystal as relaxed in r²SCAN", "program": "dft"}, "notes": ["The remaining notes are on the crystal's structure and ground state.", "r²SCAN can give a metal moments that are too large, or that the real one lacks, and can choose the wrong order."], "caution": "The crystal's structure or ground state is in some doubt; see the notes after the results.", "structure": {"cell": {"a": 3.88, "c": 6.32}, "sites": [["Sc", "2g", 0, 0, 0.2594], ["Mg", "1c", 0.5, 0.5, 0], ["Bi", "1d", 0.5, 0.5, 0.5]], "relaxed_in": "r²SCAN", "starting_structure": "a calculated one from the Alexandria database"}, "ground_state": {"method": "r²SCAN", "program": "dft", "energy_above_hull_meV_per_atom": 89, "magnetic_order": "antiferromagnetic"}, "notes_on_the_results": {"notes": ["The anisotropy is not settled, since the spins' response to spin–orbit coupling could not be solved.", "The remaining notes are on the crystal's structure and ground state.", "The ground state's bands, in r²SCAN, touch or overlap only slightly, and that functional can close a real gap."]}, "run_times": {"this_calculation": ["r²SCAN single point with force-theorem magnetic anisotropy, stopped by an error (8 atoms, 200 k-points, spin-polarised): 13 s on 16 vCPUs (AMD EPYC)."]}}